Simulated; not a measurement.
{"formula": "La3Ga5SnO14", "space_group": "P321", "property": "relaxed structure and formation energy", "method": {"name": "r²SCAN", "program": "dft", "known_error": "On oxides and halides in our tests, it missed measured formation enthalpies by 0.07 eV per atom and volumes by 1% on average. Its competing phases and elements may have used one too. Put on one zero, their energies agreed within 0.13 meV per atom in nine of ten, but about one magnetic run in fifty ended in another state."}, "notes": ["A learned potential took the relaxation's first steps, and DFT finished it. No distortion of lower symmetry was looked for, except any that an order of spins or orbitals brings, so the crystal may be unstable against one.", "The values with spin–orbit coupling rest on a further run, with no atom moved. All the others leave it out.", "The hull is built from a list of measured and predicted phases of these elements, in the same method. Most of those were relaxed by a learned potential and then loosely by DFT, which in a few left the potential's cell as it was.", "A label such as Ga1 counts that element's sites, in the structure's order.", "Our list of phases has no other structure of this formula, so none was compared.", "The gap in r²SCAN is typically 20 to 30% too narrow, by our tests."], "structure": {"cell": {"a": 8.281, "c": 5.167}, "sites": [["La", "3e", 0.4279, 0, 0], ["Ga", "2d", "1/3", "2/3", 0.4697], ["Ga", "3f", 0.7558, 0, 0.5], ["Sn", "1a", 0, 0, 0], ["O", "2d", "1/3", "2/3", 0.8191], ["O", "6g", 0.0828, 0.2266, 0.7585], ["O", "6g", 0.147, 0.6886, 0.3049]], "relaxed_in": "r²SCAN", "before_relaxation": {"source": "a measured one from the Crystallography Open Database", "space_group": "P321", "cell": {"a": 8.251, "c": 5.146}, "sites": [["La", "3e", 0.4284, 0, 0], ["Ga", "2d", "1/3", "2/3", 0.4687], ["Ga", "3f", 0.7566, 0, 0.5], ["Sn", "1a", 0, 0, 0], ["O", "2d", "1/3", "2/3", 0.815], ["O", "6g", 0.0837, 0.2269, 0.758], ["O", "6g", 0.1511, 0.6917, 0.304]]}}, "values": {"formation_energy_eV_per_atom": -2.647, "energy_above_hull_meV_per_atom": 0, "cohesive_energy_eV_per_atom": 5.65, "band_gap_eV": 4.12, "gap_is_direct": false, "least_direct_gap_eV": 4.21, "density_g_per_cm3": 6.0, "volume_Å3_per_atom": 13.34, "magnetic_order": "none", "formation_energy_with_spin_orbit_eV_per_atom": -2.646, "band_gap_with_spin_orbit_eV": 4.11, "least_direct_gap_with_spin_orbit_eV": 4.21, "dimensions_of_bonding": 3, "is_polar": false, "nearest_neighbours_Å": {"Ga–O": 1.81, "Sn–O": 2.06, "La–O": 2.44}, "neighbours": {"La": "8 O at 2.44 to 2.92 Å", "Ga1 and Ga2": "4 O at 1.81 to 1.87 Å [GaO₄, with angles of 100 to 133°]", "Sn": "6 O at 2.06 Å [SnO₆ octahedron, angles 84 to 103°]", "O1": "1 Ga at 1.81 Å and 3 La at 2.64 Å", "O2": "1 Ga at 1.84 Å, 1 Sn at 2.06 Å (Ga–O–Sn 114°) and 1 La at 2.44 Å", "O3": "2 Ga at 1.85 and 1.87 Å (119° apart) and 2 La at 2.45 and 2.92 Å"}, "shortest_distances_of_other_pairs_Å": {"Ga–Ga": 3.2, "Ga–Sn": 3.28, "La–Ga": 3.46, "La–Sn": 3.54}, "lowest_mixture_of_other_formulas": [{"formula": "La3Ga5O12", "space_group": "Ia-3d", "share_of_atoms": 0.58, "formation_energy_eV_per_atom": -2.747, "structure_is_from": "the Materials Project"}, {"formula": "La2Sn2O7", "space_group": "Fd-3m", "share_of_atoms": 0.239, "formation_energy_eV_per_atom": -2.813, "structure_is_from": "the Materials Project"}, {"formula": "Ga2O3", "space_group": "C2/m", "share_of_atoms": 0.181, "formation_energy_eV_per_atom": -2.087, "structure_is_from": "the Materials Project"}], "energy_above_that_mixture_meV_per_atom": -3}, "measured": ["Measured at an unlisted temperature: a = 8.251 Å and c = 5.146 Å (Park and Keszler, Solid State Sciences 4, 799, 2002; COD 1536463). The relaxed volume is 1.1% larger. In the measured cell, the relaxed fractional coordinates put every atom within 0.04 Å of its measured place.", "Measured: band gap 4.6 eV (UV-vis absorption edge).", "Measured: band gap 4.6 eV (langasite family).", "Measured: volume 13.19 Å³/atom (diffraction)."], "notes_on_the_results": {"notes": ["Through its 8 O, La shares edges with 4 La, 2 Ga and 1 Sn, and corners with 8 Ga. Through its 4 O, Ga1 shares edges with 3 La, and corners with 3 La and 3 Ga (Ga–O–Ga 119°). Through its 4 O, Ga2 shares corners with 6 La, 2 Ga (Ga–O–Ga 119°) and 2 Sn. Through its 6 O, Sn shares edges with 3 La, and corners with 6 Ga.", "The formation energy is relative to double hcp La, α-Ga, grey Sn and O₂ molecules.", "The relaxed crystal is itself among the listed phases, one from the Materials Project, and the Materials Project or the COD lists a sample in its space group.", "No moments survive from a start with parallel spins.", "The band gap is indirect, from a point near k = (0, 0, 0.42) to Γ. The least direct gap lies at Γ. Here k is in the reciprocal axes of the conventional cell."]}, "run_times": {"relaxation_and_ground_state": ["The learned potential PET-MAD, first guess at the structure, which DFT may not use (23 atoms): 12 s on 4 vCPUs (AMD EPYC).", "r²SCAN single point, 3 runs (23 atoms): from 11 s (36 k-points) to 24 s (175 k-points) on 4 vCPUs, summing to 51 s.", "r²SCAN relaxation (23 atoms, 36 k-points, 5 steps): 39 s on 4 vCPUs (Intel Xeon Platinum 8375C).", "r²SCAN single point with band energies, 2 runs (23 atoms, 36 k-points): 23 s (bands at 13 k-points) and 29 s (bands at 58 k-points) on 4 vCPUs.", "r²SCAN+SOC single point with band energies (23 atoms, 36 k-points, bands at 11 k-points): 27 s on 16 vCPUs (AMD EPYC).", "Together these used 17 vCPU-minutes."]}}